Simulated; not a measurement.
{"formula": "Ba2Mn2As2O", "space_group": "C2/m", "property": "surface energy and band edges", "of": {"face": "(1 1 1)", "termination": "Mn, with Ba at 0.31 Å beneath it as cut"}, "method": {"name": "r²SCAN on a slab, with HSE06 for the band edges that are marked so", "program": "dft", "known_error": "Magnets with a gap are untested, and on ten faces of other crystals ionisation energies were on average 0.8 eV too low in r²SCAN and 0.4 eV off in HSE06, and up to 1.7 and 1.1 too low."}, "notes": ["The slab was started in the crystal's magnetic order, and no other was tried at the face.", "The moments are sizes, for each element's outermost atoms, however deep those lie. Each is within a sphere whose radius is about 0.4 of its atom's shortest bond, so a change in that bond at the face changes the value by that alone.", "The cut breaks 7.6 Ba–As (3.48 Å), 3.8 Ba–O (2.89 Å) and 3.8 Mn–As (2.56 Å) bonds per nm², besides 1.9 Mn–Mn (3.07 Å) contacts, for the two new faces together.", "The slab's atoms weren't shaken in DFT, so any distortion that orders the orbitals at the face may have been missed. In our tests with a U on six faces whose ions have a choice of orbitals, shaking lowered two surface energies, by 12 and 23%.", "The slab is bare and stoichiometric. A learned potential (PET-OMat) chose its cut and starting positions, from which r²SCAN relaxed it, with its middle held. A reconstruction may have been missed.", "The remaining notes are on the crystal's structure and ground state.", "r²SCAN can choose the wrong magnetic order, or give one to a crystal that really has none."], "caution": "The crystal's structure or ground state is in some doubt; see the notes after the results.", "structure": {"cell": {"a": 12.038, "b": 4.199, "c": 7.53, "beta": 121.79}, "sites": [["Ba", "4i", 0.4509, 0, 0.7035], ["Mn", "4i", 0.1865, 0, 0.0677], ["As", "4i", 0.1895, 0, 0.7304], ["O", "2a", 0, 0, 0]], "relaxed_in": "r²SCAN", "starting_structure": "a calculated one from the Materials Project", "slab": {"atoms": 42, "thickness_A": 18.4, "surface_cell": {"a": 6.37, "b": 8.62, "gamma": 74.1}}}, "values": {"surface_energy_J_per_m2": 0.61, "ionisation_energy_eV": 3.35, "electron_affinity_eV": 2.19, "ionisation_energy_hse06_eV": 3.65, "electron_affinity_hse06_eV": 2.02, "gap_at_face_eV": 1.16, "tensile_surface_stress_averaged_over_directions_N_per_m": 0.6, "outer_atoms_move_out_from_slab_middle_A": {"Mn": -0.29}, "moment_within_spheres_of_topmost_atoms_μB": {"Mn": 3.62}, "their_moment_within_spheres_in_the_crystal_μB": {"Mn": 3.62}}, "ground_state": {"method": "r²SCAN", "program": "dft", "energy_above_hull_meV_per_atom": 0, "magnetic_order": "antiferromagnetic"}, "notes_on_the_results": {"notes": ["The remaining notes are on the crystal's structure and ground state.", "Without a U, the gap in r²SCAN of a compound with moments on an open d shell can be several times too narrow."]}, "run_times": {"this_property": ["The learned potential PET-OMat, first guess at the structure, which DFT may not use (7 atoms): 11 s on 4 vCPUs (AMD EPYC).", "The learned potential PET-OMat, screening and relaxations of candidate slabs, 3 runs (at most 96 atoms): from 26 s (1 face) to 2.1 min (14 faces) on 16 vCPUs (AMD EPYC), summing to 3.0 min.", "r²SCAN relaxation in a fixed cell, 6 runs (spin-polarised, cell with vacuum): from 25 s (14 atoms, 16 k-points, 5 steps) to 59 s (42 atoms, 6 k-points, 5 steps) on 16 vCPUs (AMD EPYC), summing to 3.9 min.", "r²SCAN single point, 5 runs (spin-polarised): from 27 s (14 atoms, 9 k-points, cell with vacuum) to 50 s (7 atoms, 168 k-points) on 4 vCPUs (AMD EPYC), summing to 3.1 min.", "r²SCAN single point, 7 runs (spin-polarised, cell with vacuum): from 22 s (21 atoms, 16 k-points) to 69 s (42 atoms, 12 k-points) on 16 vCPUs (AMD EPYC), summing to 4.9 min.", "r²SCAN single point with band energies, 3 runs (spin-polarised, cell with vacuum): from 82 s (21 atoms, 25 k-points, bands at 32 k-points) to 2.7 min (42 atoms, 12 k-points, bands at 20 k-points) on 16 vCPUs (AMD EPYC), summing to 5.8 min.", "r²SCAN single point with band energies (7 atoms, 45 k-points, bands at 1 k-point, spin-polarised): 11 s on 4 vCPUs (AMD EPYC).", "HSE06 single point with band energies (7 atoms, 45 k-points, bands at 4 k-points, spin-polarised): 40 s on 16 vCPUs (AMD EPYC).", "PBEsol+U single point (7 atoms, 24 k-points, spin-polarised): 10 s on 4 vCPUs (AMD EPYC).", "HSE06 single point, 4 runs (spin-polarised): from 83 s (7 atoms, 45 k-points) to 46 min (21 atoms, 16 k-points, cell with vacuum) on 16 vCPUs (AMD EPYC), summing to 87 min.", "Together these used 28 vCPU-hours.", "These runs were for 3 cuts of its faces together."]}}